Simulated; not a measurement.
{"formula": "Ba2Mg4AgSn3", "space_group": "P-4m2", "property": "plasma frequency and Fermi velocity", "method": {"name": "r²SCAN", "program": "The DFT code and BoltzTraP2 26.3.1", "known_error": "In our tests on 28 metals, its plasma frequencies missed the measured ones by 13% in the median and were mostly too high, most of all in the magnets Fe and FeSn, at 1.7 and 2.6 times the measured."}, "notes": ["BoltzTraP2 interpolated the bands from 476 irreducible k-points. The sums over the Fermi surface are at 300 K, without spin–orbit coupling. The plasma frequency is Drude's, unscreened. All electrons are taken to have one mean free path λ, which isn't calculated. Correlations that make electrons heavier are left out."], "values": {"plasma_frequency_eV": 2.87, "rms_fermi_velocity_1e5_m_per_s": 4.59, "resistivity_times_mean_free_path_1e-16_ohm_m2": 37.5, "lowest_plasma_frequency_eV": 1.81, "highest_plasma_frequency_eV": 3.27, "resistivity_times_mean_free_path_along_best_axis_1e-16_ohm_m2": 29.7, "resistivity_times_mean_free_path_along_worst_axis_1e-16_ohm_m2": 78.8}, "structure": {"cell": {"a": 4.929, "c": 11.8}, "sites": [["Ba", "2g", 0, 0.5, 0.2549], ["Mg", "1a", 0, 0, 0], ["Mg", "1b", 0.5, 0.5, 0], ["Mg", "2g", 0, 0.5, 0.6198], ["Ag", "1c", 0.5, 0.5, 0.5], ["Sn", "1d", 0, 0, 0.5], ["Sn", "2g", 0, 0.5, 0.8609]], "relaxed_in": "r²SCAN", "starting_structure": "a calculated one from the Alexandria database"}, "ground_state": {"method": "r²SCAN", "program": "dft", "energy_above_hull_meV_per_atom": 52, "magnetic_order": "none"}, "notes_on_the_results": {"notes": ["The plasma frequency is 3.27 eV in the ab plane and 1.81 along c, with a root mean square of 2.87. On their own k-mesh, these sums have 0.43 states per eV and atom at the Fermi level.", "The resistivity times λ is 29.7 × 10⁻¹⁶ Ω m² in the ab plane and 78.8 along c, with a harmonic mean of 37.5."]}, "run_times": {"this_property": ["r²SCAN single point with band energies (10 atoms, 192 k-points, bands at 40 k-points): 27 s on 4 vCPUs (AMD EPYC).", "r²SCAN single point with band energies, 6 runs (10 atoms, 192 k-points): from 11 s (bands at 192 k-points) to 31 s (bands at 320 k-points) on 16 vCPUs (AMD EPYC), summing to 2.3 min.", "BoltzTraP2, band interpolation and Boltzmann transport, 4 runs (10 atoms): from 4 s (4 bands, 40 irreducible k-points) to 6 s (4 bands, 476 irreducible k-points) on 4 vCPUs (AMD EPYC), summing to 19 s.", "Together these used 40 vCPU-minutes."]}}